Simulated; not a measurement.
{"formula": "Zr6In5Ga", "space_group": "Immm", "property": "Bader charges", "method": {"name": "r²SCAN, with Bader's analysis of the density", "program": "our DFT code", "known_error": "In our tests on over 100 crystals, our DFT code's and VASP's mean charges of an element differed by 0.01 e in the median, and by about 0.3 e at most, in perchlorates, where our DFT code's match a calculation with all the electrons."}, "notes": ["Sites are numbered by element in the order of the structure's list, and are given only where an element's atoms differ by 0.05 e or more.", "A Bader charge is not an oxidation state: in a salt it's usually smaller, and in an alloy it also counts how the atoms share the space.", "Our own script averages the atoms' charges, and gives any maximum of the density on a bond between two like atoms of a non-metal or metalloid to those atoms.", "Electrons between the atoms, as in an electride, count as an atom's unless the density has a maximum there."], "structure": {"cell": {"a": 4.424, "b": 8.745, "c": 13.274}, "sites": [["Zr", "4g", 0, 0.2697, 0], ["Zr", "8l", 0, 0.2407, 0.3354], ["In", "2b", 0, 0.5, 0.5], ["In", "4i", 0, 0, 0.1605], ["In", "4j", 0.5, 0, 0.3272], ["Ga", "2c", 0.5, 0.5, 0]], "relaxed_in": "r²SCAN", "starting_structure": "a calculated one from the Alexandria database"}, "values": {"mean_charges_e": {"Zr": 0.9, "In": -0.87, "Ga": -1.06}, "charges_of_unlike_sites_e": {"In1": -0.81, "In2": -0.83, "In3": -0.93}, "mean_basin_volumes_Å3": {"Zr": 18.1, "In": 25.2, "Ga": 22.4}}, "ground_state": {"method": "r²SCAN", "program": "our DFT code", "energy_above_hull_meV_per_atom": 33, "magnetic_order": "none"}, "run_times": {"this_property": ["Our DFT code, r²SCAN single point with Bader charges (12 atoms, 400 k-points): 14 s on 16 vCPUs (AMD EPYC)."]}}